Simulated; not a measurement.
{"formula": "NaGdGeO4", "space_group": "Pnma", "property": "shifts of the vibrations at Γ with pressure", "method": {"name": "harmonic modes at Γ, from force constants by displacements in r²SCAN, in cells with 2% less and more volume, with the shape and atoms relaxed, in the same magnetic order", "program": "The DFT code, with our own scripts for the modes and their slopes", "known_error": "We haven't tested a magnet's slopes against measurement, but in 14 insulators without moments, half of 62 measured slopes, all under 10 cm⁻¹ per GPa, were met within 0.4."}, "notes": ["A Grüneisen parameter is −d ln ν/d ln V, and a slope is that times the frequency over the bulk modulus, both at zero pressure and 0 K.", "In our tests, two codes' Grüneisen parameters differed by up to 0.15 for lines above 170 cm⁻¹, and mostly by up to 0.4 for those from 90 to 150, and none under 90 was compared. For a line near 90 cm⁻¹ that pressure softens fast, they were −5.9 and −4.4.", "Polar modes are taken at their transverse frequencies.", "The remaining notes are on the crystal's structure and ground state.", "The gap in r²SCAN is typically 20 to 30% too narrow, by our tests.", "r²SCAN can choose the wrong magnetic order, or give one to a crystal that really has none."], "caution": "The crystal's structure or ground state is in some doubt; see the notes after the results.", "structure": {"cell": {"a": 11.53, "b": 6.533, "c": 5.291}, "sites": [["Na", "4a", 0, 0, 0], ["Gd", "4c", 0.2218, 0.25, 0.4998], ["Ge", "4c", 0.4047, 0.25, 0.0596], ["O", "4c", 0.0452, 0.25, 0.3179], ["O", "4c", 0.3922, 0.25, 0.7337], ["O", "8d", 0.1707, 0.5442, 0.7099]], "relaxed_in": "r²SCAN", "starting_structure": "a calculated one from the Materials Project"}, "values": {"highest_mode_slope_cm-1_per_GPa": 4.6, "highest_mode_gruneisen_parameter": 0.51, "least_gruneisen_parameter_of_modes_from_50_cm-1": -0.3, "modes": [{"frequency_cm-1": 60, "symmetry": "B3g", "allowed_in": "Raman", "gruneisen_parameter": -0.3, "slope_cm-1_per_GPa": -0.2, "kinetic_energy_and_motion": "Gd 75%"}, {"frequency_cm-1": 67, "symmetry": "Ag", "allowed_in": "Raman", "gruneisen_parameter": 1.3, "slope_cm-1_per_GPa": 0.9, "kinetic_energy_and_motion": "Gd 70%, Ge 15%"}, {"frequency_cm-1": 84, "symmetry": "Au", "allowed_in": "neither Raman nor infrared", "gruneisen_parameter": 0.2, "slope_cm-1_per_GPa": 0.2, "kinetic_energy_and_motion": "Gd 29%, Na 28%, Ge 27%"}, {"frequency_cm-1": 104, "symmetry": "Ag", "allowed_in": "Raman", "gruneisen_parameter": -0.1, "slope_cm-1_per_GPa": -0.1, "kinetic_energy_and_motion": "Gd 68%, Ge 21%"}, {"frequency_cm-1": 106, "symmetry": "B2g", "allowed_in": "Raman", "gruneisen_parameter": 0.5, "slope_cm-1_per_GPa": 0.6, "kinetic_energy_and_motion": "Gd 74%, Ge 17%"}, {"frequency_cm-1": 107, "symmetry": "B1g", "allowed_in": "Raman", "gruneisen_parameter": 0.1, "slope_cm-1_per_GPa": 0.2, "kinetic_energy_and_motion": "Gd 54%, Ge 34%"}, {"frequency_cm-1": 112, "symmetry": "B3u", "allowed_in": "infrared", "gruneisen_parameter": 0.3, "slope_cm-1_per_GPa": 0.4, "kinetic_energy_and_motion": "Ge 42%, Gd 26%, O 20%; shifts GeO₄ groups"}, {"frequency_cm-1": 113, "symmetry": "B2u", "allowed_in": "infrared", "gruneisen_parameter": 1.0, "slope_cm-1_per_GPa": 1.2, "kinetic_energy_and_motion": "Na 66%, Gd 21%"}, {"frequency_cm-1": 120, "symmetry": "B1u", "allowed_in": "infrared", "gruneisen_parameter": 0.4, "slope_cm-1_per_GPa": 0.5, "kinetic_energy_and_motion": "Gd 82%"}, {"frequency_cm-1": 130, "symmetry": "B2g", "allowed_in": "Raman", "gruneisen_parameter": 0.4, "slope_cm-1_per_GPa": 0.6, "kinetic_energy_and_motion": "Gd 59%, O 23%, Ge 18%"}, {"frequency_cm-1": 130, "symmetry": "Au", "allowed_in": "neither Raman nor infrared", "gruneisen_parameter": 0.1, "slope_cm-1_per_GPa": 0.1, "kinetic_energy_and_motion": "Na 46%, Ge 27%, O 25%"}, {"frequency_cm-1": 131, "symmetry": "Au", "allowed_in": "neither Raman nor infrared", "gruneisen_parameter": 1.2, "slope_cm-1_per_GPa": 1.7, "kinetic_energy_and_motion": "Gd 43%, Na 39%, O 18%"}, {"frequency_cm-1": 132, "symmetry": "B3u", "allowed_in": "infrared", "gruneisen_parameter": 0.6, "slope_cm-1_per_GPa": 0.9, "kinetic_energy_and_motion": "Gd 64%, Na 18%"}, {"frequency_cm-1": 148, "symmetry": "B2u", "allowed_in": "infrared", "gruneisen_parameter": 1.2, "slope_cm-1_per_GPa": 1.9, "kinetic_energy_and_motion": "Na 37%, Gd 23%, Ge 22%"}, {"frequency_cm-1": 150, "symmetry": "B1u", "allowed_in": "infrared", "gruneisen_parameter": 0.1, "slope_cm-1_per_GPa": 0.1, "kinetic_energy_and_motion": "Gd 44%, Ge 26%, Na 17%"}, {"frequency_cm-1": 151, "symmetry": "B1g", "allowed_in": "Raman", "gruneisen_parameter": 1.3, "slope_cm-1_per_GPa": 2.1, "kinetic_energy_and_motion": "O 80%, Ge 17%; turns GeO₄ groups"}, {"frequency_cm-1": 157, "symmetry": "B3g", "allowed_in": "Raman", "gruneisen_parameter": 2.0, "slope_cm-1_per_GPa": 3.4, "kinetic_energy_and_motion": "O 78%, Ge 19%; turns GeO₄ groups"}, {"frequency_cm-1": 166, "symmetry": "Ag", "allowed_in": "Raman", "gruneisen_parameter": 0.9, "slope_cm-1_per_GPa": 1.6, "kinetic_energy_and_motion": "Ge 37%, O 37%, Gd 26%; shifts GeO₄ groups"}, {"frequency_cm-1": 167, "symmetry": "B3u", "allowed_in": "infrared", "gruneisen_parameter": 2.7, "slope_cm-1_per_GPa": 5.0, "kinetic_energy_and_motion": "Na 87%"}, {"frequency_cm-1": 169, "symmetry": "B3g", "allowed_in": "Raman", "gruneisen_parameter": 0.8, "slope_cm-1_per_GPa": 1.5, "kinetic_energy_and_motion": "O 50%, Ge 32%, Gd 17%"}, {"frequency_cm-1": 169, "symmetry": "B1u", "allowed_in": "infrared", "gruneisen_parameter": 1.9, "slope_cm-1_per_GPa": 3.5, "kinetic_energy_and_motion": "Na 94%"}, {"frequency_cm-1": 174, "symmetry": "B1g", "allowed_in": "Raman", "gruneisen_parameter": 2.04, "slope_cm-1_per_GPa": 3.9, "kinetic_energy_and_motion": "O 50%, Gd 34%, Ge 16%"}, {"frequency_cm-1": 178, "symmetry": "B2g", "allowed_in": "Raman", "gruneisen_parameter": 0.59, "slope_cm-1_per_GPa": 1.1, "kinetic_energy_and_motion": "Ge 47%, O 32%, Gd 21%; shifts GeO₄ groups"}, {"frequency_cm-1": 187, "symmetry": "B2u", "allowed_in": "infrared", "gruneisen_parameter": 2.57, "slope_cm-1_per_GPa": 5.2, "kinetic_energy_and_motion": "Na 89%"}, {"frequency_cm-1": 190, "symmetry": "Au", "allowed_in": "neither Raman nor infrared", "gruneisen_parameter": 2.34, "slope_cm-1_per_GPa": 4.9, "kinetic_energy_and_motion": "Na 64%, O 27%"}, {"frequency_cm-1": 192, "symmetry": "B1u", "allowed_in": "infrared", "gruneisen_parameter": 0.59, "slope_cm-1_per_GPa": 1.2, "kinetic_energy_and_motion": "Ge 57%, O 23%, Na 15%; shifts GeO₄ groups"}, {"frequency_cm-1": 198, "symmetry": "Au", "allowed_in": "neither Raman nor infrared", "gruneisen_parameter": 3.1, "slope_cm-1_per_GPa": 6.7, "kinetic_energy_and_motion": "Na 53%, O 46%"}, {"frequency_cm-1": 198, "symmetry": "B2u", "allowed_in": "infrared", "gruneisen_parameter": 1.78, "slope_cm-1_per_GPa": 3.9, "kinetic_energy_and_motion": "O 73%, Na 21%; turns GeO₄ groups"}, {"frequency_cm-1": 203, "symmetry": "Ag", "allowed_in": "Raman", "gruneisen_parameter": 0.85, "slope_cm-1_per_GPa": 1.9, "kinetic_energy_and_motion": "Ge 44%, Gd 30%, O 26%; shifts GeO₄ groups"}, {"frequency_cm-1": 220, "symmetry": "B1u", "allowed_in": "infrared", "gruneisen_parameter": 2.6, "slope_cm-1_per_GPa": 6.2, "kinetic_energy_and_motion": "Na 59%, O 26%"}, {"frequency_cm-1": 221, "symmetry": "B2g", "allowed_in": "Raman", "gruneisen_parameter": 0.61, "slope_cm-1_per_GPa": 1.5, "kinetic_energy_and_motion": "Ge 49%, Gd 31%, O 20%"}, {"frequency_cm-1": 224, "symmetry": "B3u", "allowed_in": "infrared", "gruneisen_parameter": 1.02, "slope_cm-1_per_GPa": 2.5, "kinetic_energy_and_motion": "Gd 42%, O 25%, Ge 21%"}, {"frequency_cm-1": 233, "symmetry": "B3u", "allowed_in": "infrared", "gruneisen_parameter": 2.35, "slope_cm-1_per_GPa": 6.0, "kinetic_energy_and_motion": "Na 68%"}, {"frequency_cm-1": 242, "symmetry": "B3g", "allowed_in": "Raman", "gruneisen_parameter": 0.7, "slope_cm-1_per_GPa": 1.8, "kinetic_energy_and_motion": "O 97%"}, {"frequency_cm-1": 243, "symmetry": "B2u", "allowed_in": "infrared", "gruneisen_parameter": 3.05, "slope_cm-1_per_GPa": 8.1, "kinetic_energy_and_motion": "Na 75%, O 23%"}, {"frequency_cm-1": 248, "symmetry": "Au", "allowed_in": "neither Raman nor infrared", "gruneisen_parameter": 3.03, "slope_cm-1_per_GPa": 8.2, "kinetic_energy_and_motion": "Na 66%, O 26%"}, {"frequency_cm-1": 263, "symmetry": "B3u", "allowed_in": "infrared", "gruneisen_parameter": 2.39, "slope_cm-1_per_GPa": 6.9, "kinetic_energy_and_motion": "Na 78%, O 19%"}, {"frequency_cm-1": 270, "symmetry": "B1g", "allowed_in": "Raman", "gruneisen_parameter": 0.5, "slope_cm-1_per_GPa": 1.5, "kinetic_energy_and_motion": "O 99%; bends GeO₄ groups"}, {"frequency_cm-1": 271, "symmetry": "B1u", "allowed_in": "infrared", "gruneisen_parameter": 2.98, "slope_cm-1_per_GPa": 8.8, "kinetic_energy_and_motion": "Na 86%"}, {"frequency_cm-1": 274, "symmetry": "B2g", "allowed_in": "Raman", "gruneisen_parameter": 1.54, "slope_cm-1_per_GPa": 4.6, "kinetic_energy_and_motion": "O 89%; turns GeO₄ groups"}, {"frequency_cm-1": 275, "symmetry": "Ag", "allowed_in": "Raman", "gruneisen_parameter": 1.35, "slope_cm-1_per_GPa": 4.1, "kinetic_energy_and_motion": "O 89%; turns GeO₄ groups"}, {"frequency_cm-1": 282, "symmetry": "B2u", "allowed_in": "infrared", "gruneisen_parameter": 1.68, "slope_cm-1_per_GPa": 5.2, "kinetic_energy_and_motion": "O 92%; turns GeO₄ groups"}, {"frequency_cm-1": 283, "symmetry": "B1u", "allowed_in": "infrared", "gruneisen_parameter": 1.53, "slope_cm-1_per_GPa": 4.7, "kinetic_energy_and_motion": "O 70%; turns GeO₄ groups"}, {"frequency_cm-1": 294, "symmetry": "B3u", "allowed_in": "infrared", "gruneisen_parameter": 1.89, "slope_cm-1_per_GPa": 6.1, "kinetic_energy_and_motion": "O 77%; turns GeO₄ groups"}, {"frequency_cm-1": 298, "symmetry": "Au", "allowed_in": "neither Raman nor infrared", "gruneisen_parameter": 1.08, "slope_cm-1_per_GPa": 3.5, "kinetic_energy_and_motion": "O 90%"}, {"frequency_cm-1": 316, "symmetry": "B2u", "allowed_in": "infrared", "gruneisen_parameter": 0.5, "slope_cm-1_per_GPa": 1.7, "kinetic_energy_and_motion": "O 73%, Ge 25%; bends GeO₄ groups"}, {"frequency_cm-1": 319, "symmetry": "Au", "allowed_in": "neither Raman nor infrared", "gruneisen_parameter": 0.69, "slope_cm-1_per_GPa": 2.4, "kinetic_energy_and_motion": "O 69%, Ge 22%; bends GeO₄ groups"}, {"frequency_cm-1": 347, "symmetry": "B3g", "allowed_in": "Raman", "gruneisen_parameter": 1.74, "slope_cm-1_per_GPa": 6.6, "kinetic_energy_and_motion": "O 94%; stretches Gd–O"}, {"frequency_cm-1": 352, "symmetry": "Ag", "allowed_in": "Raman", "gruneisen_parameter": 1.01, "slope_cm-1_per_GPa": 3.9, "kinetic_energy_and_motion": "O 95%; bends GeO₄ groups"}, {"frequency_cm-1": 356, "symmetry": "B3u", "allowed_in": "infrared", "gruneisen_parameter": 0.48, "slope_cm-1_per_GPa": 1.9, "kinetic_energy_and_motion": "O 78%, Ge 20%; bends GeO₄ groups"}, {"frequency_cm-1": 362, "symmetry": "B1g", "allowed_in": "Raman", "gruneisen_parameter": 1.74, "slope_cm-1_per_GPa": 6.9, "kinetic_energy_and_motion": "O 84%; stretches Gd–O"}, {"frequency_cm-1": 364, "symmetry": "B2g", "allowed_in": "Raman", "gruneisen_parameter": 1.1, "slope_cm-1_per_GPa": 4.4, "kinetic_energy_and_motion": "O 95%; bends GeO₄ groups"}, {"frequency_cm-1": 365, "symmetry": "B2u", "allowed_in": "infrared", "gruneisen_parameter": 1.41, "slope_cm-1_per_GPa": 5.6, "kinetic_energy_and_motion": "O 96%; bends GeO₄ groups"}, {"frequency_cm-1": 385, "symmetry": "B1u", "allowed_in": "infrared", "gruneisen_parameter": 0.67, "slope_cm-1_per_GPa": 2.8, "kinetic_energy_and_motion": "O 90%; bends GeO₄ groups"}, {"frequency_cm-1": 387, "symmetry": "Au", "allowed_in": "neither Raman nor infrared", "gruneisen_parameter": 1.5, "slope_cm-1_per_GPa": 6.3, "kinetic_energy_and_motion": "O 99%; stretches Gd–O"}, {"frequency_cm-1": 402, "symmetry": "B3g", "allowed_in": "Raman", "gruneisen_parameter": 0.52, "slope_cm-1_per_GPa": 2.3, "kinetic_energy_and_motion": "O 85%, Ge 15%; bends GeO₄ groups"}, {"frequency_cm-1": 410, "symmetry": "Ag", "allowed_in": "Raman", "gruneisen_parameter": 0.92, "slope_cm-1_per_GPa": 4.1, "kinetic_energy_and_motion": "O 80%, Ge 18%; bends GeO₄ groups"}, {"frequency_cm-1": 411, "symmetry": "B1u", "allowed_in": "infrared", "gruneisen_parameter": 1.12, "slope_cm-1_per_GPa": 5.0, "kinetic_energy_and_motion": "O 88%; bends GeO₄ groups"}, {"frequency_cm-1": 415, "symmetry": "B1g", "allowed_in": "Raman", "gruneisen_parameter": 0.67, "slope_cm-1_per_GPa": 3.1, "kinetic_energy_and_motion": "O 92%; bends GeO₄ groups"}, {"frequency_cm-1": 415, "symmetry": "B3u", "allowed_in": "infrared", "gruneisen_parameter": 0.95, "slope_cm-1_per_GPa": 4.3, "kinetic_energy_and_motion": "O 78%, Ge 18%; bends GeO₄ groups"}, {"frequency_cm-1": 438, "symmetry": "B2g", "allowed_in": "Raman", "gruneisen_parameter": 0.81, "slope_cm-1_per_GPa": 3.9, "kinetic_energy_and_motion": "O 79%; bends GeO₄ groups"}, {"frequency_cm-1": 445, "symmetry": "B1u", "allowed_in": "infrared", "gruneisen_parameter": 0.8, "slope_cm-1_per_GPa": 3.9, "kinetic_energy_and_motion": "O 80%, Ge 18%; bends GeO₄ groups"}, {"frequency_cm-1": 447, "symmetry": "Ag", "allowed_in": "Raman", "gruneisen_parameter": 0.83, "slope_cm-1_per_GPa": 4.1, "kinetic_energy_and_motion": "O 83%, Ge 17%; bends GeO₄ groups"}, {"frequency_cm-1": 498, "symmetry": "B3u", "allowed_in": "infrared", "gruneisen_parameter": 0.84, "slope_cm-1_per_GPa": 4.6, "kinetic_energy_and_motion": "O 86%; bends GeO₄ groups"}, {"frequency_cm-1": 528, "symmetry": "B2g", "allowed_in": "Raman", "gruneisen_parameter": 0.79, "slope_cm-1_per_GPa": 4.6, "kinetic_energy_and_motion": "O 87%; bends GeO₄ groups"}, {"frequency_cm-1": 639, "symmetry": "Au", "allowed_in": "neither Raman nor infrared", "gruneisen_parameter": 0.48, "slope_cm-1_per_GPa": 3.4, "kinetic_energy_and_motion": "O 84%, Ge 16%; stretches Ge–O antisymmetrically"}, {"frequency_cm-1": 640, "symmetry": "B1g", "allowed_in": "Raman", "gruneisen_parameter": 0.47, "slope_cm-1_per_GPa": 3.3, "kinetic_energy_and_motion": "O 83%, Ge 17%; stretches Ge–O antisymmetrically"}, {"frequency_cm-1": 641, "symmetry": "B2u", "allowed_in": "infrared", "gruneisen_parameter": 0.52, "slope_cm-1_per_GPa": 3.6, "kinetic_energy_and_motion": "O 86%; stretches Ge–O antisymmetrically"}, {"frequency_cm-1": 642, "symmetry": "B3g", "allowed_in": "Raman", "gruneisen_parameter": 0.52, "slope_cm-1_per_GPa": 3.6, "kinetic_energy_and_motion": "O 85%; stretches Ge–O antisymmetrically"}, {"frequency_cm-1": 697, "symmetry": "Ag", "allowed_in": "Raman", "gruneisen_parameter": 0.52, "slope_cm-1_per_GPa": 4.0, "kinetic_energy_and_motion": "O 84%, Ge 16%; stretches Ge–O antisymmetrically"}, {"frequency_cm-1": 700, "symmetry": "B2g", "allowed_in": "Raman", "gruneisen_parameter": 0.53, "slope_cm-1_per_GPa": 4.1, "kinetic_energy_and_motion": "O 84%, Ge 16%; stretches Ge–O antisymmetrically"}, {"frequency_cm-1": 725, "symmetry": "B1u", "allowed_in": "infrared", "gruneisen_parameter": 0.6, "slope_cm-1_per_GPa": 4.8, "kinetic_energy_and_motion": "O 88%; stretches Ge–O"}, {"frequency_cm-1": 725, "symmetry": "B3u", "allowed_in": "infrared", "gruneisen_parameter": 0.59, "slope_cm-1_per_GPa": 4.6, "kinetic_energy_and_motion": "O 90%; stretches Ge–O"}, {"frequency_cm-1": 753, "symmetry": "Ag", "allowed_in": "Raman", "gruneisen_parameter": 0.74, "slope_cm-1_per_GPa": 6.1, "kinetic_energy_and_motion": "O 83%, Ge 17%; stretches Ge–O antisymmetrically"}, {"frequency_cm-1": 760, "symmetry": "B3u", "allowed_in": "infrared", "gruneisen_parameter": 0.68, "slope_cm-1_per_GPa": 5.7, "kinetic_energy_and_motion": "O 84%, Ge 16%; stretches Ge–O antisymmetrically"}, {"frequency_cm-1": 767, "symmetry": "B1u", "allowed_in": "infrared", "gruneisen_parameter": 0.67, "slope_cm-1_per_GPa": 5.6, "kinetic_energy_and_motion": "O 93%; stretches Ge–O"}, {"frequency_cm-1": 772, "symmetry": "B2g", "allowed_in": "Raman", "gruneisen_parameter": 0.62, "slope_cm-1_per_GPa": 5.2, "kinetic_energy_and_motion": "O 96%; stretches Ge–O"}, {"frequency_cm-1": 778, "symmetry": "Ag", "allowed_in": "Raman", "gruneisen_parameter": 0.6, "slope_cm-1_per_GPa": 5.1, "kinetic_energy_and_motion": "O 97%; stretches Ge–O"}, {"frequency_cm-1": 778, "symmetry": "B3u", "allowed_in": "infrared", "gruneisen_parameter": 0.61, "slope_cm-1_per_GPa": 5.2, "kinetic_energy_and_motion": "O 94%; stretches Ge–O"}, {"frequency_cm-1": 791, "symmetry": "B2g", "allowed_in": "Raman", "gruneisen_parameter": 0.66, "slope_cm-1_per_GPa": 5.7, "kinetic_energy_and_motion": "O 86%; stretches Ge–O antisymmetrically"}, {"frequency_cm-1": 832, "symmetry": "B1u", "allowed_in": "infrared", "gruneisen_parameter": 0.51, "slope_cm-1_per_GPa": 4.6, "kinetic_energy_and_motion": "O 83%, Ge 17%; stretches Ge–O antisymmetrically"}], "bulk_modulus_GPa": 92, "percent_change_of_axes_for_1_percent_of_volume": {"a": 0.3, "b": 0.36, "c": 0.34}}, "ground_state": {"method": "r²SCAN", "program": "dft", "energy_above_hull_meV_per_atom": 0, "magnetic_order": "antiferromagnetic", "kind_of_order_is_decided_in_this_method": false}, "notes_on_the_results": {"notes": ["A separate calculation of its harmonic spectrum, by frozen waves, found no imaginary mode at its own wavevectors.", "The remaining notes are on the crystal's structure and ground state.", "The magnetic order is undecided, since the lowest states are too close to rank with confidence.", "The gap depends on the order: in r²SCAN and on the same k-points, another state, with a net moment of 3.5 μB per formula unit, has a gap that is 0.08 eV narrower."]}, "run_times": {"this_property": ["r²SCAN relaxation in a fixed cell, 6 runs (28 atoms, 108 k-points, spin-polarised): from 57 s (2 steps) to 2.0 min (5 steps) on 16 vCPUs (AMD EPYC), summing to 8.7 min.", "r²SCAN finite-difference Γ-point phonons with their ground state, 3 runs (28 atoms, 24 k-points, spin-polarised): 6.2 to 16 min each on 16 vCPUs, summing to 34 min.", "Together these used 11 vCPU-hours."]}}